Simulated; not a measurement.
{"formula": "ZnRh2Se4", "space_group": "Fd-3m", "property": "point defect", "of": {"defect": "F on Se's site"}, "method": {"name": "r²SCAN supercell at one k-point, searched from several starting structures in PBEsol, corrected for its size, and set against HSE06's band edges", "program": "VASP 6.6.1, with our DFT code for the band edges and the permittivity, and pydefect 0.10.1 for the correction"}, "notes": ["Charges from +1 to −1 were calculated, in a supercell of 56 atoms whose images lie 10.5 Å apart. There, at one mean-value k-point, away from Γ, VASP relaxed eleven defect structures with PBEsol, and then, with r²SCAN, the best at each charge that the defect held. A relaxation stops, often at its first step in the second functional, once it is predicted to gain under 4 meV more in the first or 8 meV in the second, and that gain is counted. One that runs out of steps may have up to 50 meV left. The size correction (after Kumagai and Oba) uses a static permittivity of 15.4.", "F₂ is taken as no richer than at 1000 K and 1 bar, and all else is at 0 K.", "Only the nearest neighbours are listed, so longer bonds may be left out."], "caution": "Some of these results are doubtful; see the notes after them.", "values": {"host_band_gap_eV": 1.33, "stable_charges": [1, 0], "further_charges_may_be_stable": true, "transition_levels": [{"charges": "+1/0", "above_valence_band_eV": 1.08, "below_conduction_band_eV": 0.25}], "formation_energy_with_fermi_level_at_valence_band_top_eV": {"+1": 0.87, "0": 1.96}, "formation_energy_with_fermi_level_in_mid_gap_eV": 1.54, "growth_for_these_energies": {"favours_the_defect": "most", "chemical_potentials_from_elements_at_0_K_eV": {"F": -3.41, "Se": -0.76}, "in_equilibrium_with": ["solid Rh₂Se₃ from the Materials Project", "solid ZnSe from the Materials Project", "solid ZnF₂ from the Materials Project", "solid Rh₃Se₄ (structure by analogy)"]}, "unpaired_electrons": {"+1": 0, "0": 1}}, "structure": {"origin_choice": 2, "cell": {"a": 10.454}, "sites": [["Zn", "8a", 0.125, 0.125, 0.125], ["Rh", "16d", 0.5, 0.5, 0.5], ["Se", "32e", 0.2623, 0.2623, 0.2623]], "relaxed_in": "r²SCAN", "starting_structure": "a calculated one, made by putting other elements into a structure from the Materials Project or the Crystallography Open Database and relaxing it with the learned potential PET-OMat"}, "ground_state": {"method": "r²SCAN", "program": "our DFT code", "energy_above_hull_meV_per_atom": 5, "magnetic_order": "none"}, "notes_on_the_results": {"notes": ["Aligned by the mean electrostatic potential, HSE06's valence-band top lies 0.40 eV below r²SCAN's, and its conduction-band bottom 0.28 eV above r²SCAN's, whose gap is 0.65 eV with the supercell's settings. Unless it is said below, a deep level stays put while those edges move, so its depth changes by that edge's shift.", "At a charge of 0 the electron has a wide orbital made of the band's own states, so that electron's energy is counted from the conduction-band bottom, and moves with it from r²SCAN to HSE06.", "At a charge of +1, it has 1 Zn at 1.96 Å and 3 Rh at 2.65 to 2.69 Å, where Se had 1 Zn at 2.49 Å and 3 Rh at 2.49 Å, and lies 0.4 Å off the site. At a charge of 0, with one unpaired electron and 64% of the atoms' spin on three Rh, it has 1 Zn at 1.93 Å and 1 Rh at 2.68 Å, where Se had 1 Zn at 2.49 Å and 3 Rh at 2.49 Å (of which 2 Rh are now 2.71 to 2.74 Å away), and lies 0.4 Å off the site.", "These energies put the crystal 5 meV per atom above its competing phases of other formulas, which is within the functional's error, so it is taken as level with them, which narrows the chemical potentials' range or fixes them.", "The following capture's numbers are only for information, and aren't settled, since a carrier has a wide orbital, which so small a cell confines. At a charge of 0 the defect can capture a hole from the valence-band top, which frees 1.08 eV. The atoms then move, by 0.8 amu^½ Å in mass-weighted distance, and give 0.05 eV to phonons, so the emission peaks at 1.03 eV. They relax too little within the cell for the phonons' energy to be told from noise, but by a classical estimate the band is 0.12 eV wide at half its height at 300 K. As it came, that energy is 28 meV, for a Huang–Rhys factor of 1.9, which is only for information. The two states' parabolas cross 5.1 eV up, which is the classical barrier to capture without light. Any error in HSE06's gap passes into these energies.", "This method has missed carriers that trap themselves on low-spin Co in its oxides, so it may miss one on Rh here, and a level near a band edge may in truth be deeper. At a charge of −1 the extra electrons spread widely from each of the search's usual starting structures that settled in PBEsol, whose conduction band lies too low. So four distorted starting structures were relaxed again at a k-point where that band lies 0.30 eV higher. The lowest structure that kept those electrons localised gave no such state back at the usual k-point, with its atoms held. A DX centre isn't ruled out.", "With the Fermi level at the valence-band top, the formation energy is 3.45 eV at a charge of −1. By these runs that charge is never stable, and in a larger cell the defect may not keep it.", "The remaining notes are on the crystal's structure and ground state.", "At its size, the gap in r²SCAN is typically 20 to 40% too narrow, by our tests, and can be under half the real one."], "on_the_method": {"known_error": "Twenty donors' levels were 0.15 eV from measured ones on average, but the seven deeper than 0.1 eV were 0.4 off and the worst 1.4; formation energies were 0.5 eV off for Schottky and Frenkel pairs, nearly all in halides, and a like calculation of neutral oxygen vacancies was 0.8 eV off."}}, "run_times": {"this_property": ["Our DFT code, r²SCAN single point (14 atoms, 3×3×3 k-mesh): 6 s on 4 vCPUs (AMD EPYC).", "Our DFT code, HSE06 single point with band energies (14 atoms, 4×4×4 k-mesh, bands at 3 k-points): 89 s on 16 vCPUs (AMD EPYC).", "Our DFT code, r²SCAN single point with band energies (14 atoms, 4×4×4 k-mesh, bands at 4 k-points): 9 s on 4 vCPUs (Intel Xeon).", "Our DFT code, r²SCAN DFPT Γ-point phonons, permittivity and Born charges with their ground state (14 atoms, 5×5×5 k-mesh, further k-points of its own for the field's response): 72 s on 16 vCPUs (AMD EPYC).", "pydefect, finite-size charge corrections, 13 runs: 2 to 3 s each on 4 vCPUs (AMD EPYC), summing to 29 s.", "Its runs, timed or not, include those on the perfect crystal, and any on an element, but not those behind its hull of competing phases."]}}